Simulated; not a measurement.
{"formula": "CeFeO3", "space_group": "Pnma", "property": "Bader charges", "method": {"name": "r²SCAN+U (U = 1 eV on Ce and 2.5 eV on Fe), with Bader's analysis of the density", "program": "our DFT code", "known_error": "In our tests on over 100 crystals, our DFT code's and VASP's mean charges of an element differed by 0.01 e in the median, and by about 0.3 e at most, in perchlorates, where our DFT code's match a calculation with all the electrons."}, "notes": ["A Bader charge is not an oxidation state: in a salt it's usually smaller, and in an alloy it also counts how the atoms share the space.", "Our own script averages the atoms' charges, and gives any maximum of the density on a bond between two like atoms of a non-metal or metalloid to those atoms.", "The remaining notes are on the crystal's structure and ground state.", "In our tests on oxides, the gap in r²SCAN with a U missed measured ones by 0.5 eV on average, and was about as often too wide as too narrow.", "r²SCAN+U can choose the wrong magnetic order, or give one to a crystal that really has none."], "caution": "The crystal's structure or ground state is in some doubt; see the notes after the results.", "values": {"mean_charges_e": {"Ce": 2.14, "Fe": 1.89, "O": -1.34}, "mean_basin_volumes_Å3": {"Ce": 16.9, "Fe": 7.3, "O": 12.1}}, "structure": {"cell": {"a": 5.611, "b": 7.835, "c": 5.499}, "sites": [["Ce", "4c", 0.0385, 0.25, 0.4916], ["Fe", "4a", 0, 0, 0], ["O", "4c", 0.4789, 0.25, 0.5821], ["O", "8d", 0.2088, 0.5434, 0.7081]], "relaxed_in": "r²SCAN+U (U = 1 eV on Ce and 2.5 eV on Fe)", "starting_structure": "a calculated one from the Open Quantum Materials Database"}, "ground_state": {"method": "r²SCAN+U", "program": "our DFT code", "energy_above_hull_meV_per_atom": 8, "magnetic_order": "ferrimagnetic", "kind_of_order_is_decided_in_this_method": false}, "notes_on_the_results": {"notes": ["The remaining notes are on the crystal's structure and ground state.", "Learned potentials relaxed some other structures of this formula and put them higher, and DFT didn't calculate them, so one may still be lower.", "The lowest calculated mixture of competing phases rests on the fitted energy of Fe, with which that metal's compounds are usually off by 0.1 eV for each of its atoms, and seldom by over 0.3. Alloys and other metal-rich compounds of Fe are left out in r²SCAN+U, and one of them might lower the mixture.", "The magnetic order is undecided, since the lowest states are too close to rank with confidence.", "The gap depends on the order: in r²SCAN+U and on the same k-points, another state, with opposed spins and no net moment, has a gap that is 0.06 eV wider."]}, "run_times": {"this_property": ["Our DFT code, r²SCAN+U single point with Bader charges (20 atoms, 150 k-points, spin-polarised): 1.7 min on 16 vCPUs (Intel Xeon)."]}}